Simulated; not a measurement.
{"material": "amorphous Al₀.₅Zr₀.₅O₁.₂₇N₀.₃₂ on monolayer MoTe₂", "family": "amorphous insulators on monolayer channels", "design": {"channel": "MoTe2", "host": "Al", "guest": "Zr", "share": 0.5, "nitrogen": 0.2}, "what": "one periodic stack of amorphous Al₀.₅Zr₀.₅O₁.₂₇N₀.₃₂ and monolayer MoTe₂, with two interfaces", "formula": "Al30Mo12Zr30H8N20O79Te24", "method": "A stack is periodic, with one perfect trigonal prismatic sheet of 12 formula units between the two faces of a film of the insulator. The film was melted and quenched alone by the learned potential PET-MAD, with every mass set to 25 u, and four hydrogens on each face, which extra anions balance (two H₂O in an oxide). Restraints kept it within 21 Å, the anions apart, and each hydrogen on an anion near its face. That potential, with D3's dispersion, laid the sheet on the film and set the stack's height. Then r²SCAN+rVV10 relaxed its atoms for up to about eight steps at Γ, and r²SCAN at one other k-point lined up the sheet and the film's middle by the potentials at their atoms. The insulator's edges are medians over 6 cells of the glass alone, which PET-MAD quenched and r²SCAN relaxed. They are from PBE0 with 1/ε∞ of exact exchange, in one snapshot of PET-MAD's zero-point and 300 K vibrations. The sheet is cut from the 2H crystal, as r²SCAN+rVV10 relaxes that. Its edges are the free sheet's in HSE06, each moved as spin–orbit coupling moves r²SCAN's. The code is our DFT code, but for the crystal, the spin–orbit shifts and the glass's ε∞, which are VASP's.", "check_against_measurements": {"summary": "This method failed its check, against 20 barriers for holes by photoemission on MoS₂ and WS₂ of one or more layers. A change of insulator was 1.31 eV off (root mean square), where 0.5 was allowed and predicting no change gives 1.28. The values were 1.0 eV off, and the worst, one each of TiO₂ and ZnO, 2.5 eV. Three changes of channel on silica were 0.95 eV off, against 0.57. Six conduction edges by internal photoemission were from 0.4 eV too low to 1.4 eV too high. These figures are from before hydrogen was tethered to the anions in the melt. The channel's gap, which the barrier for electrons subtracts, is unchecked, as are the density, the permittivity and the bonds.", "properties": {}}, "caveats": ["The barriers rest on the dipoles of the film's faces, which the potential and the assumed amount of hydrogen set, and the standard errors leave that out. The potential feels no long-range field, and nothing keeps a film unpolarised. So a stack's barriers are for the film's middle, between faces whose own can differ by 2 eV. An insulator that is grown on a sheet may meet it quite differently, and its screening of the sheet's gap isn't included.", "A stack has a gap if r²SCAN gives it over 0.3 eV at its one k-point. The others are averaged in, and the mean is unsound if they are the majority.", "By our own rule, a cell is partly crystallised if its cations' strongest Bragg peak is over half a perfect crystal's. Glassy ones have 0.15 to 0.4 of it, and some lie between.", "The hybrid's gaps of these glasses can miss those of real films by about 2 eV either way. Silica's is 9.9 eV against a measured 8.9 (Afanas'ev and Stesmans, 2000).", "The quick quench leaves defects in some films, such as molecules of water, or silicon with under four anions."], "this_stack": {"electron_barrier_ev": 1.274, "hole_barrier_ev": 2.274, "r2scan_gap_at_one_k_point_ev": 1.517}, "mean_of_all_stacks": {"electron_barrier_ev": 1.248, "hole_barrier_ev": 2.3, "percent_with_a_gap": 93.75}, "partly_crystallised": false, "strongest_bragg_peak_of_the_cations": 0.182, "closest_pair_across_without_hydrogen": {"atoms": "Te–N", "angstrom": 3.34}, "hydrogens_on_no_anion": 0, "oxygens_with_two_or_more_hydrogens": 0, "quench_ps": 14.1, "structure_from_learned_potential": {"lattice_angstrom": [[12.271, 0.0, 0.0], [-6.135, 10.627, 0.0], [0.0, 0.0, 26.907]], "sites_fractional": [["Mo", 0.1664, 0.6593, 0.0555], ["Te", 0.8339, 0.3263, 0.9883], ["Te", 0.8328, 0.3262, 0.1219], ["Mo", 0.3338, 0.9923, 0.0567], ["Te", 0.9988, 0.6589, 0.9885], ["Te", 0.9995, 0.6585, 0.1221], ["Mo", 0.1663, 0.1605, 0.0564], ["Te", 0.8351, 0.8265, 0.9881], ["Te", 0.8323, 0.8258, 0.1221], ["Mo", 0.3314, 0.4907, 0.0549], ["Te", 0.0009, 0.1602, 0.9889], ["Te", 0.9988, 0.1593, 0.1227], ["Mo", 0.4998, 0.8265, 0.0549], ["Te", 0.1652, 0.492, 0.9885], ["Te", 0.1666, 0.4926, 0.1221], ["Mo", 0.4994, 0.3261, 0.0556], ["Te", 0.167, 0.9937, 0.991], ["Te", 0.1659, 0.9924, 0.1228], ["Mo", 0.6681, 0.659, 0.0547], ["Te", 0.3319, 0.324, 0.9884], ["Te", 0.3334, 0.3267, 0.1227], ["Mo", 0.8341, 0.9931, 0.0551], ["Te", 0.4995, 0.6587, 0.9889], ["Te", 0.4996, 0.6573, 0.1202], ["Mo", 0.6671, 0.1603, 0.0548], ["Te", 0.3321, 0.8264, 0.9887], ["Te", 0.3337, 0.8248, 0.1225], ["Mo", 0.8327, 0.4925, 0.0552], ["Te", 0.4986, 0.1587, 0.989], ["Te", 0.5013, 0.1599, 0.1224], ["Mo", 0.9992, 0.8252, 0.0561], ["Te", 0.6657, 0.4911, 0.9881], ["Te", 0.6667, 0.4929, 0.1218], ["Mo", 0.9998, 0.3261, 0.0556], ["Te", 0.6674, 0.993, 0.9883], ["Te", 0.667, 0.9941, 0.1209], ["O", 0.8186, 0.0063, 0.5269], ["O", 0.047, 0.3429, 0.6718], ["O", 0.6637, 0.7301, 0.7237], ["N", 0.8603, 0.4968, 0.3613], ["Al", 0.536, 0.8895, 0.5812], ["Al", 0.0304, 0.384, 0.4638], ["Al", 0.3731, 0.508, 0.8263], ["Al", 0.7417, 0.3445, 0.3328], ["O", 0.2933, 0.3423, 0.8272], ["O", 0.2072, 0.0842, 0.7227], ["O", 0.2668, 0.0807, 0.8142], ["O", 0.2431, 0.3176, 0.6205], ["O", 0.7531, 0.3321, 0.4526], ["O", 0.5184, 0.8352, 0.4475], ["O", 0.8287, 0.1242, 0.6766], ["O", 0.5093, 0.5732, 0.866], ["Zr", 0.9485, 0.8412, 0.4347], ["O", 0.775, 0.0762, 0.3863], ["O", 0.2841, 0.5832, 0.8249], ["O", 0.2021, 0.8506, 0.6078], ["Zr", 0.2722, 0.4348, 0.3268], ["Zr", 0.2364, 0.9357, 0.7563], ["Al", 0.3507, 0.9095, 0.636], ["Al", 0.8729, 0.8706, 0.7861], ["O", 0.3479, 0.5751, 0.3972], ["N", 0.9992, 0.5529, 0.8307], ["Al", 0.6199, 0.5481, 0.4373], ["N", 0.5548, 0.8261, 0.2269], ["O", 0.5303, 0.1432, 0.4727], ["N", 0.5934, 0.2402, 0.6876], ["N", 0.9806, 0.7202, 0.4845], ["Al", 0.634, 0.1527, 0.5221], ["O", 0.1411, 0.3352, 0.4716], ["Al", 0.2064, 0.5758, 0.4033], ["Zr", 0.9586, 0.6996, 0.8295], ["O", 0.0186, 0.912, 0.8126], ["Al", 0.9652, 0.4242, 0.3596], ["O", 0.152, 0.7706, 0.79], ["O", 0.753, 0.1442, 0.4838], ["O", 0.5523, 0.4351, 0.3884], ["O", 0.4289, 0.004, 0.7749], ["O", 0.6427, 0.9635, 0.628], ["O", 0.3527, 0.6751, 0.2879], ["O", 0.0618, 0.4037, 0.7642], ["O", 0.4349, 0.1494, 0.367], ["Zr", 0.316, 0.2461, 0.7755], ["Al", 0.5664, 0.4633, 0.3225], ["Al", 0.9793, 0.1862, 0.6524], ["O", 0.4719, 0.3441, 0.5838], ["O", 0.7578, 0.1961, 0.5742], ["O", 0.6948, 0.9987, 0.2986], ["Al", 0.1647, 0.3977, 0.7186], ["O", 0.4358, 0.4685, 0.3046], ["Zr", 0.833, 0.5134, 0.4633], ["O", 0.6754, 0.5156, 0.6988], ["Zr", 0.6725, 0.6407, 0.8121], ["O", 0.7079, 0.5922, 0.3108], ["N", 0.4816, 0.576, 0.6394], ["O", 0.0566, 0.0942, 0.6561], ["N", 0.8457, 0.702, 0.7701], ["Zr", 0.2498, 0.6547, 0.569], ["Zr", 0.912, 0.4191, 0.583], ["O", 0.1027, 0.852, 0.8826], ["O", 0.9168, 0.6741, 0.6362], ["Zr", 0.1525, 0.5949, 0.787], ["Al", 0.8188, 0.1373, 0.3246], ["O", 0.9732, 0.1721, 0.5852], ["O", 0.8317, 0.3516, 0.6501], ["N", 0.9032, 0.8182, 0.3536], ["O", 0.4792, 0.5397, 0.7746], ["O", 0.256, 0.5035, 0.5542], ["O", 0.1944, 0.196, 0.5244], ["O", 0.0775, 0.5822, 0.6036], ["Al", 0.1912, 0.9823, 0.5829], ["O", 0.3254, 0.0566, 0.5424], ["Al", 0.4941, 0.7064, 0.4097], ["Al", 0.0394, 0.9903, 0.7062], ["O", 0.534, 0.9786, 0.5298], ["N", 0.8869, 0.9544, 0.7298], ["Al", 0.8551, 0.1634, 0.5358], ["Zr", 0.7827, 0.9129, 0.3579], ["Al", 0.5571, 0.3613, 0.7043], ["O", 0.2503, 0.7369, 0.3889], ["O", 0.1813, 0.0105, 0.326], ["O", 0.7794, 0.2981, 0.7655], ["O", 0.5999, 0.3334, 0.3057], ["O", 0.5792, 0.6615, 0.449], ["Zr", 0.1185, 0.1452, 0.3229], ["N", 0.1309, 0.5069, 0.3419], ["Zr", 0.8936, 0.7001, 0.5569], ["O", 0.9278, 0.0767, 0.3213], ["Al", 0.6261, 0.4129, 0.5491], ["N", 0.1753, 0.2872, 0.2749], ["Al", 0.3685, 0.0823, 0.4813], ["Al", 0.7703, 0.2017, 0.4219], ["Zr", 0.5937, 0.1852, 0.756], ["Zr", 0.213, 0.6941, 0.3148], ["O", 0.5873, 0.7848, 0.3552], ["N", 0.7861, 0.7799, 0.5314], ["N", 0.0814, 0.5469, 0.4493], ["Al", 0.4102, 0.4099, 0.6259], ["O", 0.0646, 0.0297, 0.4369], ["N", 0.2807, 0.7563, 0.5081], ["Zr", 0.801, 0.6946, 0.6963], ["N", 0.2998, 0.8615, 0.6993], ["Zr", 0.315, 0.978, 0.3663], ["Zr", 0.9017, 0.9536, 0.5821], ["O", 0.0311, 0.5778, 0.7147], ["O", 0.6672, 0.2229, 0.3771], ["O", 0.974, 0.3344, 0.527], ["O", 0.0967, 0.7577, 0.2987], ["Zr", 0.9198, 0.3862, 0.7184], ["O", 0.408, 0.3252, 0.6818], ["Zr", 0.1476, 0.7395, 0.4564], ["Zr", 0.0837, 0.7218, 0.6647], ["Zr", 0.5631, 0.2828, 0.4237], ["O", 0.5595, 0.7757, 0.5506], ["Al", 0.2363, 0.2, 0.6669], ["O", 0.2816, 0.111, 0.6248], ["O", 0.1112, 0.8453, 0.3984], ["Zr", 0.1539, 0.3136, 0.5529], ["Al", 0.8226, 0.6295, 0.3539], ["O", 0.9361, 0.3137, 0.4102], ["Zr", 0.1939, 0.2067, 0.4469], ["O", 0.0571, 0.8526, 0.7025], ["N", 0.2044, 0.2782, 0.3736], ["Al", 0.1368, 0.0014, 0.8555], ["N", 0.8381, 0.4955, 0.5422], ["Al", 0.4263, 0.8815, 0.4813], ["N", 0.0257, 0.9015, 0.5696], ["O", 0.3894, 0.7973, 0.6105], ["Al", 0.456, 0.9132, 0.7286], ["O", 0.3336, 0.9439, 0.4461], ["O", 0.2772, 0.5571, 0.7192], ["O", 0.5043, 0.2977, 0.7682], ["O", 0.7886, 0.6203, 0.8608], ["O", 0.59, 0.2492, 0.5588], ["Al", 0.4353, 0.1753, 0.5904], ["O", 0.2091, 0.2848, 0.7244], ["Zr", 0.4654, 0.6264, 0.7109], ["Zr", 0.6892, 0.8438, 0.4912], ["O", 0.3812, 0.8999, 0.3174], ["O", 0.855, 0.2953, 0.3146], ["O", 0.4762, 0.057, 0.6192], ["O", 0.7844, 0.6349, 0.4198], ["O", 0.1268, 0.1086, 0.8932], ["Zr", 0.5153, 0.8483, 0.2976], ["O", 0.5121, 0.8088, 0.7193], ["Al", 0.0584, 0.8512, 0.3346], ["O", 0.6904, 0.5642, 0.5806], ["N", 0.7758, 0.8276, 0.6366], ["Zr", 0.6731, 0.1509, 0.6474], ["O", 0.8021, 0.8859, 0.4291], ["O", 0.6115, 0.0438, 0.7163], ["N", 0.6299, 0.4421, 0.4809], ["O", 0.7387, 0.8163, 0.8241], ["Zr", 0.6332, 0.6866, 0.5938], ["Zr", 0.7192, 0.9186, 0.6939], ["O", 0.3589, 0.2009, 0.4499], ["H", 0.5017, 0.7451, 0.2083], ["H", 0.6409, 0.8774, 0.2117], ["H", 0.5301, 0.2516, 0.3175], ["H", 0.1888, 0.2966, 0.2376], ["H", 0.1728, 0.1946, 0.8819], ["H", 0.5138, 0.6012, 0.8998], ["H", 0.1577, 0.8372, 0.9034], ["H", 0.9393, 0.4668, 0.845]]}, "structure_after_r2scan": {"lattice_angstrom": [[12.271, 0.0, 0.0], [-6.135, 10.627, 0.0], [0.0, 0.0, 26.907]], "sites_fractional": [["Mo", 0.1739, 0.6432, 0.0647], ["Te", 0.8333, 0.3101, 0.996], ["Te", 0.8327, 0.3101, 0.1324], ["Mo", 0.3283, 0.9698, 0.0657], ["Te", 0.0009, 0.6439, 0.0002], ["Te", 0.9998, 0.6423, 0.129], ["Mo", 0.1728, 0.1437, 0.0646], ["Te", 0.8354, 0.8109, 0.9956], ["Te", 0.8321, 0.8089, 0.1324], ["Mo", 0.3243, 0.4673, 0.0633], ["Te", 0.9997, 0.1438, 1.0], ["Te", 0.9991, 0.1431, 0.129], ["Mo", 0.4998, 0.816, 0.0642], ["Te", 0.165, 0.4763, 0.9958], ["Te", 0.1669, 0.4759, 0.1325], ["Mo", 0.4996, 0.3172, 0.0642], ["Te", 0.1684, 0.9769, 0.9983], ["Te", 0.1665, 0.9767, 0.133], ["Mo", 0.6747, 0.6429, 0.0634], ["Te", 0.332, 0.3079, 0.9955], ["Te", 0.333, 0.3104, 0.1324], ["Mo", 0.8269, 0.9698, 0.0642], ["Te", 0.4997, 0.6422, 0.9999], ["Te", 0.4984, 0.6395, 0.1265], ["Mo", 0.6731, 0.1439, 0.0641], ["Te", 0.3331, 0.8104, 0.9967], ["Te", 0.3347, 0.8086, 0.1334], ["Mo", 0.8265, 0.47, 0.0641], ["Te", 0.499, 0.1428, 0.0002], ["Te", 0.5013, 0.1452, 0.1291], ["Mo", 0.9996, 0.8157, 0.065], ["Te", 0.6666, 0.4759, 0.9954], ["Te", 0.6668, 0.4772, 0.1322], ["Mo", 0.9993, 0.3166, 0.0645], ["Te", 0.6668, 0.9765, 0.9962], ["Te", 0.6662, 0.9771, 0.1319], ["O", 0.8196, 0.0131, 0.5245], ["O", 0.046, 0.3473, 0.6701], ["O", 0.662, 0.7351, 0.7189], ["N", 0.86, 0.5017, 0.359], ["Al", 0.5348, 0.8942, 0.5789], ["Al", 0.0319, 0.3902, 0.4616], ["Al", 0.3728, 0.5127, 0.8256], ["Al", 0.7423, 0.3499, 0.3299], ["O", 0.2938, 0.3468, 0.8254], ["O", 0.2065, 0.0878, 0.7208], ["O", 0.2645, 0.0827, 0.8133], ["O", 0.2427, 0.3221, 0.6184], ["O", 0.7509, 0.3364, 0.4495], ["O", 0.5185, 0.8415, 0.4458], ["O", 0.8277, 0.1256, 0.6735], ["O", 0.5061, 0.5779, 0.8666], ["Zr", 0.9486, 0.846, 0.4332], ["O", 0.7746, 0.0816, 0.3834], ["O", 0.2829, 0.5868, 0.823], ["O", 0.2021, 0.8583, 0.6059], ["Zr", 0.2744, 0.4444, 0.323], ["Zr", 0.2345, 0.9393, 0.7551], ["Al", 0.3506, 0.9157, 0.6339], ["Al", 0.872, 0.8727, 0.7839], ["O", 0.3487, 0.582, 0.3951], ["N", 0.9922, 0.552, 0.823], ["Al", 0.6196, 0.5529, 0.4346], ["N", 0.5836, 0.7884, 0.2356], ["O", 0.5291, 0.1474, 0.4702], ["N", 0.5946, 0.2439, 0.687], ["N", 0.9791, 0.7227, 0.4826], ["Al", 0.6331, 0.1575, 0.5199], ["O", 0.14, 0.3382, 0.4694], ["Al", 0.208, 0.5839, 0.4007], ["Zr", 0.956, 0.6998, 0.8273], ["O", 0.0217, 0.916, 0.8071], ["Al", 0.9657, 0.4303, 0.3574], ["O", 0.1529, 0.7735, 0.7885], ["O", 0.7527, 0.1503, 0.4814], ["O", 0.5544, 0.4403, 0.3853], ["O", 0.4276, 0.0086, 0.7731], ["O", 0.6387, 0.9658, 0.6267], ["O", 0.3546, 0.6719, 0.2864], ["O", 0.0614, 0.4074, 0.762], ["O", 0.4335, 0.1467, 0.3659], ["Zr", 0.3143, 0.2481, 0.7747], ["Al", 0.5669, 0.468, 0.3194], ["Al", 0.9793, 0.1912, 0.6502], ["O", 0.4724, 0.3504, 0.5813], ["O", 0.7565, 0.1995, 0.5723], ["O", 0.6915, 0.0032, 0.2948], ["Al", 0.1643, 0.4015, 0.7168], ["O", 0.4369, 0.4733, 0.3011], ["Zr", 0.8305, 0.5173, 0.461], ["O", 0.6736, 0.5183, 0.6957], ["Zr", 0.6723, 0.6442, 0.8143], ["O", 0.7089, 0.5962, 0.3079], ["N", 0.4812, 0.5823, 0.6377], ["O", 0.0562, 0.0986, 0.6546], ["N", 0.8407, 0.703, 0.7687], ["Zr", 0.2513, 0.6586, 0.5661], ["Zr", 0.9116, 0.4239, 0.5811], ["O", 0.0907, 0.8501, 0.8809], ["O", 0.915, 0.6779, 0.6343], ["Zr", 0.1553, 0.6006, 0.7834], ["Al", 0.8162, 0.1407, 0.3214], ["O", 0.9735, 0.1775, 0.583], ["O", 0.8324, 0.3553, 0.6484], ["N", 0.9021, 0.8237, 0.3513], ["O", 0.4817, 0.5477, 0.7745], ["O", 0.2581, 0.5075, 0.5513], ["O", 0.1949, 0.2002, 0.5218], ["O", 0.078, 0.5888, 0.5996], ["Al", 0.1909, 0.9889, 0.5802], ["O", 0.3252, 0.0626, 0.5396], ["Al", 0.4943, 0.7123, 0.4087], ["Al", 0.0386, 0.994, 0.7046], ["O", 0.5333, 0.9841, 0.5279], ["N", 0.8846, 0.955, 0.7273], ["Al", 0.8547, 0.1694, 0.5335], ["Zr", 0.7858, 0.9174, 0.3555], ["Al", 0.5554, 0.364, 0.7026], ["O", 0.2502, 0.7439, 0.3854], ["O", 0.1816, 0.0172, 0.3241], ["O", 0.7803, 0.3009, 0.764], ["O", 0.6001, 0.3379, 0.3023], ["O", 0.5805, 0.6673, 0.4471], ["Zr", 0.1197, 0.1521, 0.3195], ["N", 0.1315, 0.514, 0.3398], ["Zr", 0.8917, 0.7046, 0.5551], ["O", 0.927, 0.0813, 0.319], ["Al", 0.6271, 0.418, 0.5467], ["N", 0.1748, 0.2956, 0.2721], ["Al", 0.3669, 0.0876, 0.4782], ["Al", 0.7706, 0.2065, 0.4191], ["Zr", 0.594, 0.1894, 0.7554], ["Zr", 0.215, 0.6983, 0.3105], ["O", 0.5891, 0.7913, 0.3548], ["N", 0.7863, 0.7866, 0.529], ["N", 0.0844, 0.5535, 0.4472], ["Al", 0.4101, 0.4154, 0.6237], ["O", 0.0664, 0.0349, 0.4352], ["N", 0.2815, 0.7616, 0.5055], ["Zr", 0.7987, 0.6967, 0.6943], ["N", 0.2998, 0.8669, 0.6975], ["Zr", 0.314, 0.9758, 0.3626], ["Zr", 0.9031, 0.9602, 0.5798], ["O", 0.0354, 0.5847, 0.7109], ["O", 0.6677, 0.2285, 0.3742], ["O", 0.9738, 0.3403, 0.5248], ["O", 0.1012, 0.767, 0.2983], ["Zr", 0.92, 0.3931, 0.7173], ["O", 0.4078, 0.3294, 0.6792], ["Zr", 0.1479, 0.7446, 0.4542], ["Zr", 0.0844, 0.728, 0.6617], ["Zr", 0.5628, 0.2865, 0.4208], ["O", 0.5588, 0.781, 0.5481], ["Al", 0.2362, 0.2044, 0.665], ["O", 0.2816, 0.1168, 0.6224], ["O", 0.1094, 0.8498, 0.3967], ["Zr", 0.1544, 0.3177, 0.5505], ["Al", 0.8229, 0.6338, 0.3511], ["O", 0.9364, 0.3205, 0.4084], ["Zr", 0.1949, 0.2125, 0.4441], ["O", 0.0565, 0.856, 0.7007], ["N", 0.2046, 0.2844, 0.3701], ["Al", 0.1316, 0.0009, 0.8538], ["N", 0.8354, 0.4983, 0.54], ["Al", 0.4265, 0.8887, 0.479], ["N", 0.025, 0.9054, 0.567], ["O", 0.3875, 0.8027, 0.6078], ["Al", 0.4556, 0.9185, 0.7274], ["O", 0.3326, 0.9481, 0.4437], ["O", 0.2761, 0.5617, 0.7184], ["O", 0.5023, 0.3005, 0.7661], ["O", 0.7889, 0.6232, 0.8606], ["O", 0.5895, 0.2542, 0.5563], ["Al", 0.4345, 0.1808, 0.5876], ["O", 0.2094, 0.2892, 0.7225], ["Zr", 0.4658, 0.631, 0.71], ["Zr", 0.6902, 0.8512, 0.4886], ["O", 0.3817, 0.8981, 0.313], ["O", 0.8551, 0.2999, 0.3121], ["O", 0.4764, 0.0635, 0.6171], ["O", 0.7845, 0.6401, 0.417], ["O", 0.1206, 0.1023, 0.8943], ["Zr", 0.5209, 0.8448, 0.2948], ["O", 0.5114, 0.8137, 0.7193], ["Al", 0.0585, 0.8587, 0.3329], ["O", 0.6899, 0.5699, 0.5775], ["N", 0.7746, 0.833, 0.633], ["Zr", 0.6727, 0.155, 0.6457], ["O", 0.804, 0.8926, 0.427], ["O", 0.6123, 0.0486, 0.7153], ["N", 0.6303, 0.4476, 0.4783], ["O", 0.74, 0.821, 0.8226], ["Zr", 0.6312, 0.6916, 0.5914], ["Zr", 0.7171, 0.9236, 0.6922], ["O", 0.3601, 0.2085, 0.4473], ["H", 0.5356, 0.6975, 0.2245], ["H", 0.6724, 0.8314, 0.2222], ["H", 0.5306, 0.2547, 0.312], ["H", 0.1918, 0.3065, 0.2349], ["H", 0.1613, 0.1898, 0.885], ["H", 0.5076, 0.5985, 0.9014], ["H", 0.1236, 0.8365, 0.9113], ["H", 0.9322, 0.4635, 0.8356]]}, "definitions": "The barrier for holes is the channel's valence edge less the insulator's, and that for electrons is the insulator's conduction edge less the channel's. By our own rule, the glass's valence edge passes over one filled level for every 20 anions, which in oxides usually puts it 0.2 to 0.7 eV under the highest, and with nitrogen can put it further. Its conduction edge passes over up to as many empty levels that are spread over fewer than ten atoms.", "run_times": ["r²SCAN and HSE06 on the channel in our DFT code, 2 runs (3 to 12 atoms): 17 to 235 s each on 16 vCPUs (AMD EPYC, Intel Xeon).", "melt, quench and vibrations of the glass with PET-MAD, 6 runs (114 atoms): 2,313 to 2,635 s each on 4 vCPUs (AMD EPYC).", "r²SCAN relaxation of the glass in our DFT code, 6 runs (114 atoms): 119 to 658 s each on 16 vCPUs (AMD EPYC).", "levels of the glass in our DFT code, once with HSE06 and twice with dielectric-dependent PBE0, 6 runs (114 atoms): 182 to 425 s each on 16 vCPUs (AMD EPYC, Intel Xeon).", "melt and quench of the film with PET-MAD, 16 runs (167 atoms): 1,622 to 3,018 s each on 4 vCPUs (AMD EPYC, Intel Xeon).", "relaxation of the sheet on the film with PET-MAD and D3, 16 runs (203 atoms): 505 to 821 s each on 4 vCPUs (AMD EPYC).", "r²SCAN+rVV10 relaxation of the stack in our DFT code, 16 runs (203 atoms): 122 to 221 s each on 16 vCPUs (AMD EPYC, Intel Xeon)."]}